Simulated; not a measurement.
{"formula": "KPuBr4", "space_group": "C2/m", "property": "effective masses", "method": {"name": "r²SCAN+rVV10 without spin–orbit coupling or phonons, as the bare bands' conductivity masses, averaged over each edge's carriers at 300 K", "program": "The DFT code and BoltzTraP2 26.3.1"}, "notes": ["The layers lie in the bc plane.", "A carrier's mass is the harmonic mean over directions.", "The distance to the next band is the least at one k-point, among the states within 0.1 eV of the edge.", "A density-of-states mass is that of one band with both spins which would hold as many carriers.", "The moments are held in their order, which a real crystal may have lost at 300 K. Another order, even of nearly the same energy, can halve or double a heavy mass.", "Values are capped at 50 mₑ. A heavier mass is only rough, and the interpolation's noise can make it far too light.", "In reality an actinide's 5f bands are much changed by spin–orbit coupling and by correlation, which are left out, so the figures for any edge that is made of them are only a rough guide.", "Coordinates of k are in the reciprocal axes of the conventional cell.", "The remaining notes are on the crystal's structure and ground state.", "A partly filled 5f shell has several states in r²SCAN, and a calculation can end in one that is up to 0.1 eV per atom above the lowest, with another gap and another ranking of the magnetic orders.", "r²SCAN puts the filled 5f levels of plutonium too high and the empty ones too low, so the real gap may be much wider than r²SCAN's, as it was by 1.5 to 2 eV in our tests of three dioxides.", "r²SCAN+rVV10 can choose the wrong magnetic order, or give one to a crystal that really has none."], "caution": "Some of these results are doubtful; see the notes after them.", "structure": {"cell": {"a": 11.889, "b": 4.52, "c": 8.29, "beta": 104.87}, "sites": [["K", "2a", 0, 0, 0], ["Pu", "2d", 0, 0.5, 0.5], ["Br", "4i", 0.1272, 0, 0.4078], ["Br", "4i", 0.3662, 0, 0.1653]], "relaxed_in": "r²SCAN+rVV10", "starting_structure": "a calculated one from the Alexandria database"}, "values": {"electron_mass_mₑ": 7.3, "electron_masses_by_direction_mₑ": {"along b": 2.5, "at 4° from a": "over 50", "at 4° from the normal to the ab plane": "over 50"}, "electron_mass_within_layers_mₑ": 5.0, "electron_density_of_states_mass_mₑ": 8.1, "effective_density_of_conduction_states_at_300_K_per_cm3": 5.7e+20, "conduction_bottom_at": "near k = (0, 0.48, 0)", "distance_to_the_next_conduction_band_of_its_spin_eV": 0.23, "distance_to_the_conduction_bottom_of_the_other_spin_eV": 1.66, "hole_mass_mₑ": "over 50", "hole_masses_by_direction_mₑ": {"along b": 26, "along a": "over 50", "normal to the ab plane": "over 50"}, "hole_mass_within_layers_mₑ": 50, "hole_density_of_states_mass_mₑ": 21, "effective_density_of_valence_states_at_300_K_per_cm3": 2.5e+21, "valence_top_at": "zone-boundary point k = (0.5, 0.5, 0)", "distance_to_the_next_valence_band_of_its_spin_eV": 0.02, "distance_to_the_valence_top_of_the_other_spin_eV": 1.5}, "ground_state": {"method": "r²SCAN+rVV10", "program": "dft", "energy_above_hull_meV_per_atom": 71, "magnetic_order": "ferromagnetic", "kind_of_order_is_decided_in_this_method": false}, "notes_on_the_results": {"notes": ["Electrons, whose edge lies at a point near k = (0, 0.48, 0): 2.54 mₑ along b, 75 at 4° from a and 380 at 4° from the normal to the ab plane, with a harmonic mean of 7.33. Within the layers the mass runs from 2.54 mₑ along b to 270 along c, with a harmonic mean of 5.04, or 4.84 with the heavier counted as 50. Their density-of-states mass, that of one band with both spins which would hold as many carriers as all their valleys do, is 8.06 mₑ. At the edge's own wavevector, the next band of its spin lies 0.32 eV higher. Among the states within 0.1 eV of the edge, that vertical distance falls to about 0.23 eV. The other spin's edge lies about 1.66 eV higher.", "The valence band comes within 0.02 eV of its top at a point near k = (0, 0.48, 0) too.", "Holes, whose edge lies at the zone-boundary point k = (0.5, 0.5, 0): 25.5 mₑ along b, 110 along a and 2000 normal to the ab plane, with a harmonic mean of 61. Within the layers the mass runs from 25.5 mₑ along b to 920 along c, with a harmonic mean of 49.7, or 33.8 with the heavier counted as 50. Their band comes within 0.02 eV of that edge at a point near k = (0, 0.48, 0), where the gap counts as direct. Their density-of-states mass, that of one band with both spins which would hold as many carriers as all their valleys do, is 21.3 mₑ. At the edge's own wavevector, the next band of its spin lies 0.05 eV lower. Among the states within 0.1 eV of the edge, that vertical distance falls to about 0.02 eV. The other spin's edge lies about 1.50 eV lower.", "HSE06 puts the valence top at Γ, so the holes' masses may differ from these.", "The gap of these bands, 0.91 eV, is well under HSE06's, 3.04, so their edges may be other states than the real ones, or have other shapes.", "The remaining notes are on the crystal's structure and ground state.", "The ground state's moments on plutonium are the spins alone, without the orbital moments that spin–orbit coupling brings. The real moments on plutonium, and their order, may be quite different, or they may vanish.", "The magnetic order is undecided, since the lowest states are too close to rank with confidence."], "on_the_method": {"known_error": "We have no test on magnets or on bands as narrow as its electrons' and holes', whose masses depend strongly on the functional, and whose real carriers often hop as small polarons."}}, "run_times": {"this_property": ["r²SCAN+rVV10 single point with band energies, 5 runs (6 atoms, 240 k-points, spin-polarised): from 41 s (bands at 5 k-points) to 89 s (bands at 284 k-points) on 16 vCPUs (Intel Xeon), summing to 5.0 min.", "BoltzTraP2, band interpolation and Boltzmann transport (6 atoms, 6 bands, 330 irreducible k-points): 5 s on 4 vCPUs (AMD EPYC).", "Together these used 81 vCPU-minutes."]}}